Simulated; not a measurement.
{"formula": "WMoSe2S2", "space_group": "P-6m2", "property": "point defect", "of": {"defect": "Se vacancy"}, "method": {"name": "HSE06 supercell at one k-point, with the atoms held where r²SCAN+rVV10 left them after a search in PBEsol, and corrected for its size", "program": "VASP 6.6.1, with our DFT code for the band gap and the permittivities, and pydefect 0.10.1 for the correction", "known_error": "Seven anion vacancies' levels were 0.5 eV from measured ones on average."}, "notes": ["Charges from +2 to −2 were calculated, in a supercell of 54 atoms whose images lie 9.7 Å apart. There, at one mean-value k-point, away from Γ, VASP relaxed nine defect structures with PBEsol, and then, with r²SCAN+rVV10, the best at each charge that the defect held. A relaxation stops, often at its first step in the second functional, once it is predicted to gain under 4 meV more in the first or 8 meV in the second, and that gain is counted. One that runs out of steps may have up to 50 meV left. The size correction (after Kumagai and Oba) uses a static permittivity of 6.1 to 14.9 by axis."], "caution": "Some of these results are doubtful; see the notes after them.", "values": {"host_band_gap_eV": 1.25, "stable_charges": [0, -1], "transition_levels": [{"charges": "0/-1", "above_valence_band_eV": 1.25, "below_conduction_band_eV": 0.01}]}, "structure": {"cell": {"a": 3.232, "c": 12.814}, "sites": [["W", "1a", 0, 0, 0], ["Mo", "1d", "1/3", "2/3", 0.5], ["Se", "2g", 0, 0, 0.3687], ["S", "2h", "1/3", "2/3", 0.1204]], "relaxed_in": "r²SCAN+rVV10", "starting_structure": "a calculated one from the Alexandria database"}, "ground_state": {"method": "r²SCAN+rVV10", "program": "our DFT code", "energy_above_hull_meV_per_atom": 13, "magnetic_order": "none"}, "notes_on_the_results": {"notes": ["VASP then ran HSE06 on two of the defect's structures and on the perfect cell, with the atoms held. Those are the states that were stable in r²SCAN or might become so, and the hybrid hasn't tested any other charge. The valence-band top is the perfect cell's highest level, moved by r²SCAN's step from its k-point to the true top, and the gap of 1.3 eV is HSE06's by our DFT code. These values leave out spin–orbit coupling, which narrows the ground state's gap by 0.04 eV.", "As the Fermi level rises through the gap, the defect's charge goes from 0 to −1. (0/−1) lies 1.25 eV above the valence-band top and 0.01 eV below the conduction-band bottom. No positive state was found to be stable in the gap.", "Counting from the valence-band top, the study from r²SCAN+rVV10's energies, in the same gap, has (0/−1) at 1.24 eV.", "At a charge of 0, its 3 nearest Mo (at first 2.51 Å away) move about 0.05 Å inwards. At a charge of −1, with one unpaired electron and 73% of the atoms' spin on two Mo, its 3 nearest Mo (at first 2.51 Å away) move by under 0.05 Å on average.", "The level (0/−1) lies so near the conduction-band bottom that the charge −1 may not be stable.", "The remaining notes are on the crystal's structure and ground state.", "At its size, the gap in r²SCAN+rVV10 is typically 20 to 40% too narrow, by our tests, and can be under half the real one."]}, "run_times": {"this_property": ["Our DFT code, r²SCAN single point, 2 runs (6 atoms): 3 s (98 k-points) and 6 s (432 k-points) on 4 vCPUs (AMD EPYC).", "Our DFT code, r²SCAN single point with band energies, 3 runs (6 atoms): from 6 s (300 k-points, bands at 12 k-points) to 20 s (300 k-points, bands at 124 k-points) on 4 vCPUs, summing to 35 s.", "Our DFT code, HSE06 single point with band energies (6 atoms, 243 k-points, bands at 2 k-points): 54 s on 16 vCPUs (Intel Xeon).", "Our DFT code, HSE06 single point (6 atoms, 243 k-points): 59 s on 16 vCPUs (AMD EPYC).", "Our DFT code, r²SCAN DFPT Γ-point phonons, permittivity and Born charges with their ground state (6 atoms, 300 k-points, further k-points of its own for the field's response): 19 s on 16 vCPUs (AMD EPYC).", "pydefect, finite-size charge corrections, 10 runs: 2 to 3 s each on 4 vCPUs (AMD EPYC), summing to 23 s.", "Its runs, timed or not, include those on the perfect crystal, and the semilocal search for the defect's structures."]}}